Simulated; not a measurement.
{"formula": "Bi2Si2O7", "space_group": "C2/m", "property": "effective masses", "method": {"name": "r²SCAN without spin–orbit coupling or phonons, as the bare bands' conductivity masses, averaged over each edge's carriers at 300 K", "program": "The DFT code and BoltzTraP2 26.3.1", "known_error": "Without spin–orbit coupling, masses in compounds of Tl, Pb, Bi, Po or At can be far off, and in our tests on two lead chalcogenides were about four times the measured ones or more."}, "notes": ["A carrier's mass is the harmonic mean over directions.", "The distance to the next band is the least at one k-point, among the states within 0.1 eV of the edge.", "Spin–orbit coupling on its heavy atoms can change the masses markedly.", "Coordinates of k are in the reciprocal axes of the conventional cell.", "The remaining notes are on the crystal's structure and ground state.", "With spin–orbit coupling a gap in r²SCAN is usually too narrow, so it needn't be nearer the real one than the gap without."], "values": {"electron_mass_mₑ": 0.75, "electron_masses_by_direction_mₑ": {"along b": 0.56, "at 36° from a": 0.62, "at 36° from the normal to the ab plane": 1.7}, "electron_density_of_states_mass_mₑ": 0.81, "effective_density_of_conduction_states_at_300_K_per_cm3": 1.8e+19, "conduction_bottom_at": "zone-boundary point k = (0, 0, 0.5)", "distance_to_the_next_conduction_band_eV": 1.81, "hole_mass_mₑ": 1.0, "hole_masses_by_direction_mₑ": {"along b": 0.73, "at 15° from the normal to the bc plane": 0.97, "at 15° from c": 2.2}, "hole_density_of_states_mass_mₑ": 1.7, "effective_density_of_valence_states_at_300_K_per_cm3": 5.8e+19, "valence_top_at": "near k = (0.22, 0, 0.33)", "distance_to_the_next_valence_band_eV": 0.99}, "structure": {"cell": {"a": 7.093, "b": 9.271, "c": 4.714, "beta": 99.98}, "sites": [["Bi", "4g", 0, 0.3061, 0], ["Si", "4i", 0.2185, 0, 0.4286], ["O", "2c", 0, 0, 0.5], ["O", "4i", 0.3691, 0, 0.7356], ["O", "8j", 0.2504, 0.1456, 0.2511]], "relaxed_in": "r²SCAN", "starting_structure": "a calculated one, made by putting other elements into a structure from the Materials Project or the Crystallography Open Database and relaxing it with the learned potential PET-OMat"}, "ground_state": {"method": "r²SCAN", "program": "dft", "energy_above_hull_meV_per_atom": 53, "magnetic_order": "none"}, "notes_on_the_results": {"notes": ["The remaining notes are on the crystal's structure and ground state.", "Without spin–orbit coupling, a wide gap in r²SCAN of an oxide of Bi is typically within about 10% of the measured edge of absorption."]}, "run_times": {"this_property": ["r²SCAN single point with band energies, 2 runs (11 atoms, 75 k-points): 4 s (bands at 1 k-point) and 19 s (bands at 109 k-points) on 4 vCPUs (AMD EPYC).", "r²SCAN single point with band energies, 4 runs (11 atoms, 75 k-points): from 10 s to 12 s (both of those: bands at 320 k-points) on 16 vCPUs (AMD EPYC), summing to 44 s.", "BoltzTraP2, band interpolation and Boltzmann transport (11 atoms, 2 bands, 605 irreducible k-points): 7 s on 4 vCPUs (Intel Xeon).", "Together these used 14 vCPU-minutes."]}}